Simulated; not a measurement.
{"material": "Ag(111) on MgF₂(100) (rutile structure)", "family": "metal films on oxides and halides", "design": {"metal": "Ag(111)", "substrate": "MgF2(100)"}, "interface": "Ag(111) on MgF₂(100) (rutile structure)", "metal_structure": "fcc", "model": "A clean film on a clean face, at 0 K. It is strained to a common cell with at least six of its atoms to a layer, and never to a smaller one or a multiple of that, even where the two lattices match, so it usually meets the face at many different sites. The work of adhesion is the work to part them, or twice the metal's surface energy if that is less. The contact angle follows from it by the Young–Dupré equation.", "method": "r²SCAN+rVV10 with PAW at 450 eV, in the DFT code. The learned potential PET-MAD searched for the face's reconstruction and the film's placing, and DFT relaxed the lowest that it found, with the ceramic's lower half held and the film's outer layers rigid. There is no dipole correction. Each material's crystal and surface energy, and an insulator's band edges, were calculated once beforehand, and aren't among this design's timed runs.", "check_against_measurements": {"summary": "The work of adhesion was compared with published wetting, mostly read at second hand (Harding 1970, Ogino 1973, Li 1992, Gladkikh 2015, and others). Nearly all is of liquid drops, whose works were divided by 0.78, the median ratio of the liquids' measured tensions to the calculated surface energies. On 46 pairs, changes were 0.73 J/m² off, against 0.84 for predicting none, but changes of substrate alone were no better than predicting none, and Fe, Co and Ni on silica came out about 1 J/m² too low. So the least change is supported only for a change of metal. A single contact angle, fitted to all pairs, does better, at 0.60. Pairs that reacted in the laboratory were left out, though some are allowed here, such as Ti on MgO. The angle was not scored, and the height and the barrier are unchecked. Three pairs that were found later, on Y₂O₃ and BaTiO₃, were missed by 0.4 to 0.6 J/m², and leave those figures nearly as they are. Only 16 of the listed crystals were compared, so the rest are unchecked, as are films of Sb, Bi and compounds.", "properties": {"work of adhesion": {"bar": "missed, with an error in a change of 0.73 J/m² where at most 0.45 was allowed, and 73% of signs right where 80% were needed", "least_change_taken_as_resolved": "0.8 J/m²"}}, "failed": {"a work of adhesion's change between two substrates": "an error in a change of 0.68 J/m², against a bar of 0.45 and 0.60 for predicting no change"}}, "work_of_adhesion_J_per_m2": 0.33, "work_to_part_J_per_m2": 0.33, "work_to_part_before_sides_relax_J_per_m2": 0.35, "work_to_part_by_PET_MAD_J_per_m2": 0.14, "given_back_as_sides_relax_J_per_m2": {"film": 0.0, "ceramic": 0.01}, "contact_angle_degrees": 137, "metal_surface_energy_J_per_m2": 1.24, "ceramic_surface_energy_mean_of_both_faces_J_per_m2": 1.01, "first_layer_above_highest_ceramic_atom_angstrom": 2.68, "first_layer_to_nearest_ceramic_atom": {"Ag–F": {"least_angstrom": 2.71, "mean_angstrom": 3.1, "film_atoms": 10, "film_atoms_near_the_least": 5, "near_means_within_angstrom": 0.35}, "Ag–Mg": {"least_angstrom": 3.7, "mean_angstrom": 3.93, "film_atoms": 10, "film_atoms_near_the_least": 7, "near_means_within_angstrom": 0.35}}, "in_the_top_angstrom_of_a_cell_of_the_bare_face": "1 F and 1 Mg", "area_angstrom2": 69.9, "film_principal_strains": [0.0015, -0.0289], "angle_as_laid_between_film_shortest_in_plane_bond_and_face_shortest_repeat_degrees": 18.6, "k_mesh": [4, 3, 1], "electron_barrier_with_HSE06_edges_eV": 2.51, "ceramic_HSE06_gap_on_its_mesh_eV": 9.54, "barrier_range_over_the_middle_atoms_eV": 0.05, "barrier_definition": "The bulk's HSE06 conduction edge, lined up on the electrostatic potential at the slab's middle atoms, less the slab's r²SCAN+rVV10 Fermi level. The range is the span of those atoms' line-ups. That span is between single sites of a thin, relaxed slab, and isn't the mean's error. In 173 test designs the innermost atoms alone moved the mean by at most about 0.25 eV.", "bulk_HSE06_and_r2SCAN_edges_seconds_on_16_CPUs": 7, "structure_relaxed_by_PET_MAD": {"cell_angstrom": [[-4.604, -6.076, 0.0], [9.209, -3.038, 0.0], [0.0, 0.0, 29.757]], "elements": ["F", "F", "F", "F", "F", "Mg", "Mg", "Mg", "Mg", "Mg", "F", "F", "F", "F", "F", "F", "F", "F", "F", "F", "Mg", "Mg", "Mg", "Mg", "Mg", "F", "F", "F", "F", "F", "F", "F", "F", "F", "F", "Mg", "Mg", "Mg", "Mg", "Mg", "F", "F", "F", "F", "F", "F", "F", "F", "F", "F", "Mg", "Mg", "Mg", "Mg", "Mg", "F", "F", "F", "F", "F", "Ag", "Ag", "Ag", "Ag", "Ag", "Ag", "Ag", "Ag", "Ag", "Ag", "Ag", "Ag", "Ag", "Ag", "Ag", "Ag", "Ag", "Ag", "Ag", "Ag", "Ag", "Ag", "Ag", "Ag", "Ag", "Ag", "Ag", "Ag", "Ag", "Ag", "Ag", "Ag", "Ag", "Ag", "Ag", "Ag", "Ag", "Ag", "Ag", "Ag"], "positions_angstrom": [[1.627, -6.079, 5.5], [-2.977, -6.079, 5.5], [1.627, -3.041, 5.5], [6.231, -6.079, 5.5], [6.231, -3.041, 5.5], [2.238, -4.56, 6.459], [-2.367, -4.56, 6.459], [2.238, -1.522, 6.459], [6.842, -4.56, 6.459], [2.238, -7.598, 6.459], [3.306, -6.078, 7.314], [-1.298, -6.078, 7.314], [3.306, -3.04, 7.314], [-1.298, -3.04, 7.314], [7.91, -3.04, 7.314], [0.943, -4.559, 7.907], [5.547, -7.597, 7.907], [0.943, -1.52, 7.907], [5.547, -4.559, 7.907], [0.943, -7.597, 7.907], [4.606, -6.077, 8.783], [0.001, -6.077, 8.783], [4.606, -3.039, 8.783], [0.001, -3.039, 8.783], [0.001, -0.001, 8.783], [3.696, -4.557, 9.692], [-0.908, -4.557, 9.692], [3.696, -1.519, 9.692], [-0.908, -1.519, 9.692], [3.696, -7.596, 9.692], [1.368, -6.076, 10.242], [-3.238, -6.077, 10.248], [1.369, -3.036, 10.245], [5.971, -6.079, 10.245], [5.973, -3.039, 10.241], [2.318, -4.556, 11.088], [-2.288, -4.558, 11.094], [2.318, -1.518, 11.094], [6.921, -4.558, 11.089], [2.316, -7.597, 11.088], [3.276, -6.077, 11.979], [-1.326, -6.076, 11.984], [3.276, -3.038, 11.986], [-1.326, -3.04, 11.98], [7.883, -3.04, 11.977], [1.05, -4.555, 12.616], [5.654, -7.597, 12.634], [1.051, -1.518, 12.633], [5.648, -4.558, 12.613], [1.052, -7.598, 12.619], [4.571, -6.078, 13.416], [-0.021, -6.072, 13.415], [4.578, -3.036, 13.42], [-0.029, -3.035, 13.418], [9.172, -3.04, 13.421], [3.944, -4.56, 14.414], [-0.66, -4.553, 14.413], [3.942, -1.511, 14.411], [-0.698, -1.522, 14.401], [3.904, -7.599, 14.4], [1.012, -8.621, 17.093], [1.922, -5.891, 17.109], [-1.774, -9.235, 17.082], [3.773, -8.002, 17.054], [0.093, -11.344, 17.072], [5.615, -10.141, 17.084], [6.527, -7.405, 17.083], [2.851, -10.744, 17.061], [8.372, -9.546, 17.071], [4.692, -12.885, 17.067], [-0.193, -9.74, 19.5], [0.727, -7.006, 19.508], [-2.955, -10.344, 19.504], [2.578, -9.129, 19.488], [3.497, -6.398, 19.495], [4.41, -11.264, 19.492], [5.33, -8.524, 19.495], [1.653, -11.862, 19.491], [7.175, -10.65, 19.499], [8.095, -7.92, 19.491], [-1.378, -10.865, 21.904], [-0.457, -8.13, 21.904], [0.464, -5.396, 21.904], [1.385, -10.257, 21.904], [2.306, -7.523, 21.904], [3.226, -12.384, 21.904], [4.147, -9.65, 21.904], [5.068, -6.915, 21.904], [5.989, -11.776, 21.904], [6.91, -9.042, 21.904], [1.078, -8.637, 24.257], [1.998, -5.902, 24.257], [-1.685, -9.244, 24.257], [3.84, -8.029, 24.257], [0.157, -11.371, 24.257], [5.682, -10.156, 24.257], [6.603, -7.422, 24.257], [2.919, -10.764, 24.257], [8.444, -9.548, 24.257], [4.761, -12.89, 24.257]]}, "structure_relaxed_by_DFT": {"cell_angstrom": [[-4.604, -6.076, 0.0], [9.209, -3.038, 0.0], [0.0, 0.0, 29.757]], "elements": ["F", "F", "F", "F", "F", "Mg", "Mg", "Mg", "Mg", "Mg", "F", "F", "F", "F", "F", "F", "F", "F", "F", "F", "Mg", "Mg", "Mg", "Mg", "Mg", "F", "F", "F", "F", "F", "F", "F", "F", "F", "F", "Mg", "Mg", "Mg", "Mg", "Mg", "F", "F", "F", "F", "F", "F", "F", "F", "F", "F", "Mg", "Mg", "Mg", "Mg", "Mg", "F", "F", "F", "F", "F", "Ag", "Ag", "Ag", "Ag", "Ag", "Ag", "Ag", "Ag", "Ag", "Ag", "Ag", "Ag", "Ag", "Ag", "Ag", "Ag", "Ag", "Ag", "Ag", "Ag", "Ag", "Ag", "Ag", "Ag", "Ag", "Ag", "Ag", "Ag", "Ag", "Ag", "Ag", "Ag", "Ag", "Ag", "Ag", "Ag", "Ag", "Ag", "Ag", "Ag"], "positions_angstrom": [[1.627, -6.079, 5.5], [-2.977, -6.079, 5.5], [1.627, -3.041, 5.5], [6.231, -6.079, 5.5], [6.231, -3.041, 5.5], [2.238, -4.56, 6.459], [-2.367, -4.56, 6.459], [2.238, -1.522, 6.459], [6.842, -4.56, 6.459], [2.238, -7.598, 6.459], [3.306, -6.078, 7.314], [-1.298, -6.078, 7.314], [3.306, -3.04, 7.314], [-1.298, -3.04, 7.314], [7.91, -3.04, 7.314], [0.943, -4.559, 7.907], [5.547, -7.597, 7.907], [0.943, -1.52, 7.907], [5.547, -4.559, 7.907], [0.943, -7.597, 7.907], [4.606, -6.077, 8.783], [0.001, -6.077, 8.783], [4.606, -3.039, 8.783], [0.001, -3.039, 8.783], [0.001, -0.001, 8.783], [3.696, -4.557, 9.692], [-0.908, -4.557, 9.692], [3.696, -1.519, 9.692], [-0.908, -1.519, 9.692], [3.696, -7.596, 9.692], [1.379, -6.076, 10.223], [-3.226, -6.077, 10.224], [1.379, -3.037, 10.224], [5.982, -6.077, 10.223], [5.982, -3.038, 10.222], [2.316, -4.557, 11.115], [-2.29, -4.558, 11.114], [2.316, -1.519, 11.116], [6.918, -4.557, 11.114], [2.314, -7.596, 11.114], [3.275, -6.077, 11.968], [-1.329, -6.075, 11.968], [3.275, -3.038, 11.971], [-1.33, -3.038, 11.966], [7.879, -3.038, 11.964], [1.029, -4.555, 12.611], [5.633, -7.596, 12.614], [1.028, -1.519, 12.614], [5.632, -4.557, 12.611], [1.03, -7.595, 12.613], [4.559, -6.077, 13.435], [-0.043, -6.073, 13.435], [4.559, -3.037, 13.442], [-0.048, -3.036, 13.434], [9.161, -3.041, 13.433], [3.862, -4.56, 14.361], [-0.744, -4.553, 14.358], [3.854, -1.512, 14.356], [-0.764, -1.518, 14.349], [3.85, -7.599, 14.352], [1.028, -8.622, 17.065], [1.932, -5.896, 17.056], [-1.754, -9.24, 17.046], [3.787, -8.011, 17.029], [0.11, -11.349, 17.051], [5.629, -10.144, 17.055], [6.541, -7.412, 17.036], [2.859, -10.754, 17.01], [8.384, -9.548, 17.046], [4.71, -12.885, 17.053], [-0.18, -9.745, 19.434], [0.742, -7.011, 19.438], [-2.939, -10.353, 19.436], [2.594, -9.138, 19.422], [3.509, -6.403, 19.427], [4.422, -11.266, 19.425], [5.346, -8.529, 19.426], [1.67, -11.869, 19.422], [7.19, -10.658, 19.434], [8.108, -7.925, 19.428], [-1.395, -10.862, 21.795], [-0.474, -8.128, 21.795], [0.446, -5.393, 21.795], [1.367, -10.254, 21.795], [2.288, -7.52, 21.795], [3.209, -12.381, 21.795], [4.13, -9.647, 21.795], [5.051, -6.912, 21.795], [5.971, -11.774, 21.795], [6.892, -9.039, 21.795], [1.06, -8.634, 24.148], [1.981, -5.9, 24.148], [-1.702, -9.242, 24.148], [3.823, -8.026, 24.148], [0.139, -11.368, 24.148], [5.664, -10.153, 24.148], [6.585, -7.419, 24.148], [2.902, -10.761, 24.148], [8.427, -9.546, 24.148], [4.744, -12.888, 24.148]]}, "run_times": ["search of a film's placings with PET-MAD (100 atoms): 39 s on 16 vCPUs (AMD EPYC).", "r²SCAN+rVV10 relaxation of a slab, 5 runs (40 to 100 atoms): 34 to 267 s each on 16 vCPUs (AMD EPYC, Intel Xeon).", "r²SCAN+rVV10 levels of a slab (100 atoms): 67 s on 16 vCPUs (AMD EPYC)."]}